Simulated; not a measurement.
{"formula": "NaLi2YBi2", "space_group": "P-3m1", "property": "band gap", "method": {"name": "HSE06, without phonons or spin–orbit coupling, but for the values that name the coupling", "program": "dft", "known_error": "In our tests on 27 semiconductors to which it gave under 1 eV, HSE06 missed the measured gap by 0.2 eV on average."}, "notes": ["The change that spin–orbit coupling makes to the gap is from HSE06 made self-consistent with it.", "In our tests on 16 gaps under 4 eV, HSE06 with the coupling was 0.2 eV narrower than measured on average, and it can be 1 eV narrower in an ionic crystal."], "caution": "Some of these results are doubtful; see the notes after them.", "structure": {"cell": {"a": 4.717, "c": 7.534}, "sites": [["Na", "1a", 0, 0, 0], ["Li", "2d", "1/3", "2/3", 0.1667], ["Y", "1b", 0, 0, 0.5], ["Bi", "2d", "1/3", "2/3", 0.7387]], "relaxed_in": "r²SCAN", "starting_structure": "a calculated one, made by putting other elements into a structure from the Materials Project or the Crystallography Open Database and relaxing it with the learned potential PET-OMat"}, "values": {"band_gap_eV": 0.23, "gap_type": "indirect", "valence_top_at": "Γ", "conduction_bottom_at": "L", "least_direct_gap_eV": 1.0, "least_direct_gap_at": "Γ", "band_gap_with_spin_orbit_eV": 0.0}, "ground_state": {"method": "r²SCAN", "program": "dft", "energy_above_hull_meV_per_atom": 0, "band_gap_eV": 0.12, "band_gap_with_spin_orbit_eV": 0.0, "magnetic_order": "none"}, "notes_on_the_results": {"notes": ["With the coupling, any gap is under 0.05 eV.", "The remaining notes are on the crystal's structure and ground state.", "Spin–orbit coupling takes the ground state's density of states at the Fermi level from 0.00 to 0.07 per eV per atom."]}, "run_times": {"this_property": ["HSE06 single point (6 atoms, 144 k-points): 22 s on 16 vCPUs (Intel Xeon).", "HSE06+SOC single point (6 atoms, 144 k-points): 1.7 min on 16 vCPUs (Intel Xeon).", "Together these used 33 vCPU-minutes."]}}